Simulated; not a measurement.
{"formula": "Sr4IrIn", "space_group": "C2/c", "property": "plasma frequency and Fermi velocity", "method": {"name": "r²SCAN", "program": "The DFT code and BoltzTraP2 26.3.1", "known_error": "In our tests on 28 metals, its plasma frequencies missed the measured ones by 13% in the median and were mostly too high, most of all in the magnets Fe and FeSn, at 1.7 and 2.6 times the measured."}, "notes": ["BoltzTraP2 interpolated the bands from 2952 irreducible k-points. The sums over the Fermi surface are at 300 K, without spin–orbit coupling. The plasma frequency is Drude's, unscreened. All electrons are taken to have one mean free path λ, which isn't calculated. Correlations that make electrons heavier are left out."], "structure": {"cell": {"a": 9.45, "b": 14.4, "c": 6.557, "beta": 108.85}, "sites": [["Sr", "8f", 0.1098, 0.1642, 0.051], ["Sr", "8f", 0.2145, 0.4277, 0.3743], ["Ir", "4e", 0, 0.0009, 0.25], ["In", "4e", 0, 0.6332, 0.25]], "relaxed_in": "r²SCAN", "starting_structure": "a calculated one from the Alexandria database"}, "values": {"plasma_frequency_eV": 2.06, "rms_fermi_velocity_1e5_m_per_s": 3.76, "resistivity_times_mean_free_path_1e-16_ohm_m2": 47.1, "lowest_plasma_frequency_eV": 1.7, "highest_plasma_frequency_eV": 2.55, "resistivity_times_mean_free_path_along_best_axis_1e-16_ohm_m2": 33.1, "resistivity_times_mean_free_path_along_worst_axis_1e-16_ohm_m2": 66.6}, "ground_state": {"method": "r²SCAN", "program": "dft", "energy_above_hull_meV_per_atom": 40, "magnetic_order": "none"}, "notes_on_the_results": {"notes": ["The plasma frequency is 2.55 eV at 12° from c, 1.84 at 12° from the normal to the bc plane and 1.70 along b, with a root mean square of 2.06. On their own k-mesh, these sums have 0.41 states per eV and atom at the Fermi level.", "The resistivity times λ is 33.1 × 10⁻¹⁶ Ω m² at 13° from c, 54.1 at 13° from the normal to the bc plane and 66.6 along b, with a harmonic mean of 47.1."]}, "run_times": {"this_property": ["r²SCAN single point with band energies, 10 runs (12 atoms, 120 k-points): from 19 s (bands at 63 k-points) to 90 s (bands at 1,476 k-points) on 16 vCPUs (AMD EPYC), summing to 7.2 min.", "BoltzTraP2, band interpolation and Boltzmann transport, 5 runs (12 atoms, 7 bands): from 3 s (144 irreducible k-points) to 67 s (2,952 irreducible k-points) on 4 vCPUs (AMD EPYC), summing to 86 s.", "Together these used 2.0 vCPU-hours."]}}